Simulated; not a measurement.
{"material": "VSi₂ on c-BN(110)", "family": "contacts to nitride semiconductors", "design": {"semiconductor": "c-BN", "face": "(110)", "contact": "VSi2"}, "name": "VSi₂ on c-BN(110)", "semiconductor": "c-BN", "semiconductor_face": "(110)", "contact": "VSi2", "contact_structure": "CrSi₂ type", "contact_space_group": "P6_222", "spin": "none, so any magnetic order is left out", "terminating_element": null, "segregated_element": null, "method": "Periodic cells of alternating semiconductor and contact, each with two interfaces and its own orientation of the contact, which takes the strain. The learned potential PET-MAD chose each cell's endings and arrangement. Our DFT code then relaxed all but the semiconductor's middle in r²SCAN (PAW, 480 eV). A barrier joins r²SCAN's Fermi level to the bulk's HSE06 band edges through the electrostatic potential in that middle, with spin–orbit coupling in the valence edge. It and the interface energy are means of the cell's two interfaces. The interface energy is against the bulk semiconductor and the strained contact, whose strain energy is the learned potential's, at the chemical potentials given, which are in the middle of any range that is left free, and against the pure element for any added atoms. That with no reservoir has each cell at the potentials that favour it least, of those that the two crystals allow. A relaxation has settled once its forces are under 0.12 eV/Å and the next step promises under 0.03 eV, or once they are under 0.35 eV/Å and two steps have gained under 0.03 eV.", "check_against_measurements": {"summary": "This method failed its comparison with measurements on such contacts. Against published electron barriers of 13 contacts on GaN and AlN, it was 1.16 eV off (root mean square), though studies of n-type and p-type layers differ by more than that among themselves. Within one study, the difference between two contacts was 1.00 eV off, which is worse than the 0.42 eV of predicting none. AlGaN₂, BN, most compounds and interface energies are unchecked. That comparison came before the search was made to favour stoichiometric faces, and a rerun of most of its cases was still worse than predicting none. The calculated gaps of GaN and AlN are 3.15 and 5.61 eV, against a measured 3.43 (Liu et al., MRS Proceedings) and 6.02 (Physical Review B 82, 075208, 2010). So these values are this method's, and aren't known to be a real contact's.", "properties": {}}, "notes": ["with one cell, the barrier is that of the arrangement found, and another search could give a different one", "every interface is clean and at 0 K; the search lets the outer 3 to 4 Å of each crystal mix, which for a reactive metal can take up most or all of the contact, as that may be only 11 Å thick", "the search is short and can miss the lowest arrangement, and the barriers have no image lowering or band bending", "the k-mesh is shifted to leave out the zone's centre, so states at a band's very edge aren't sampled; a negative barrier means that the Fermi level lies in the band, and its size is rough", "VASP supplied the band edges' small steps from the k-mesh to the true extrema, and the spin–orbit shift", "in choosing the cells, any more or less N than a stoichiometric face has was priced at whichever end of the semiconductor's range of chemical potentials favours it least"], "electron_barrier_eV": 3.09, "hole_barrier_eV": 2.69, "hse06_band_gap_eV": 5.78, "interface_energy_J_per_m2": 3.83, "interface_energy_with_no_reservoir_J_per_m2": 4.13, "values_are": "means over the cells", "cells_without_a_result": 0, "barrier_standard_error_eV": 0.27, "barrier_standard_error_is": "from the 0.27 eV by which such a contact's cells usually scatter", "chemical_potentials_against_the_elements_eV": {"B": -1.32, "N": -1.32, "V": -0.7, "Si": -0.35}, "cells": [{"contact_face": "(10-10)", "contact_strains_percent": [-1.1, -2.3], "area_angstrom2": 27.7, "formula": "B48N48Si19V11", "electron_barrier_eV": 3.09, "hole_barrier_eV": 2.69, "interface_energy_J_per_m2": 3.83, "rough_electron_barriers_at_the_semiconductors_upper_and_lower_faces_from_the_field_in_its_middle_eV": [3.14, 3.04], "k_mesh": [6, 4, 1], "largest_force_eV_per_angstrom": 0.274, "relaxation_settled": true, "thickest_mixed_layer_angstrom": 0.0, "contact_atoms": 30, "contact_atoms_over_3.6_angstrom_from_the_semiconductors": 19, "structure_from_the_learned_potential": {"lattice_angstrom": [[2.555, 3.613, 0.0], [-5.11, 3.613, 0.0], [2.478, -0.247, 34.264]], "species": ["Si", "Si", "Si", "V", "Si", "Si", "V", "V", "Si", "N", "N", "N", "B", "B", "B", "B", "N", "B", "N", "B", "N", "N", "N", "B", "N", "B", "B", "B", "B", "B", "N", "N", "N", "B", "B", "B", "N", "N", "N", "N", "N", "N", "B", "B", "B", "N", "N", "N", "B", "B", "B", "N", "N", "N", "B", "B", "B", "N", "N", "N", "B", "B", "B", "N", "N", "N", "B", "B", "B", "N", "N", "N", "B", "B", "B", "N", "N", "N", "B", "B", "B", "N", "N", "B", "N", "B", "B", "B", "B", "N", "N", "B", "N", "B", "N", "B", "N", "N", "B", "B", "B", "N", "N", "B", "N", "Si", "V", "V", "Si", "Si", "Si", "V", "Si", "Si", "Si", "V", "V", "Si", "Si", "Si", "V", "Si", "Si", "Si", "V", "V"], "cartesian_positions_angstrom": [[0.079, 0.823, -14.282], [0.282, 4.716, -13.736], [-2.679, 4.117, -13.712], [1.354, 2.63, -13.099], [-1.395, 6.008, -12.501], [-0.989, 2.78, -12.406], [-2.635, 4.217, -11.206], [0.127, 4.632, -11.199], [-0.054, 0.304, -11.075], [-2.562, 2.673, -9.636], [-2.579, 6.264, -9.628], [0.014, 2.768, -9.56], [-1.28, 5.427, -9.549], [1.222, 1.864, -9.529], [-1.228, 1.901, -9.517], [-2.555, 3.606, -8.308], [-3.845, 4.491, -8.308], [0.008, 3.632, -8.3], [-1.29, 4.509, -8.3], [2.547, 3.612, -8.28], [-1.259, 0.916, -8.293], [-2.557, 2.709, -7.039], [-2.557, 6.314, -7.025], [-1.274, 5.411, -7.016], [0.013, 2.717, -7.013], [1.274, 1.803, -7.006], [-1.265, 1.817, -7.008], [-2.553, 3.61, -5.744], [0.0, 0.0, -5.734], [0.01, 3.613, -5.736], [-3.832, 4.512, -5.743], [-1.274, 4.512, -5.745], [-1.273, 0.909, -5.74], [-1.273, 1.809, -4.46], [1.278, 1.804, -4.46], [-1.278, 5.416, -4.464], [-2.557, 6.32, -4.47], [-2.557, 2.708, -4.472], [0.005, 2.712, -4.467], [-1.278, 4.517, -3.194], [-3.832, 4.517, -3.194], [-1.278, 0.903, -3.194], [-2.555, 3.613, -3.194], [-5.11, 3.613, -3.194], [0.0, 3.613, -3.194], [-2.555, 2.71, -1.916], [-2.555, 6.323, -1.916], [0.0, 2.71, -1.916], [-1.278, 5.42, -1.916], [1.278, 1.807, -1.916], [-1.278, 1.807, -1.916], [-1.278, 4.517, -0.639], [-3.832, 4.517, -0.639], [-1.278, 0.903, -0.639], [-2.555, 3.613, -0.639], [0.0, 0.0, -0.639], [0.0, 3.613, -0.639], [-2.555, 2.71, 0.639], [-2.555, 6.323, 0.639], [0.0, 2.71, 0.639], [-1.278, 5.42, 0.639], [-3.832, 5.42, 0.639], [-1.278, 1.807, 0.639], [-1.278, 4.517, 1.916], [-3.832, 4.517, 1.916], [-1.278, 0.903, 1.916], [-2.555, 3.613, 1.916], [-5.11, 3.613, 1.916], [0.0, 3.613, 1.916], [-2.555, 2.71, 3.194], [-2.555, 6.323, 3.194], [0.0, 2.71, 3.194], [-1.278, 5.42, 3.194], [1.278, 1.807, 3.194], [-1.278, 1.807, 3.194], [-3.83, 4.513, 4.465], [-1.278, 4.51, 4.462], [-1.278, 0.898, 4.47], [0.003, -0.001, 4.463], [-2.553, 3.611, 4.458], [0.001, 3.612, 4.464], [-2.549, 6.322, 5.736], [0.004, 2.703, 5.742], [1.286, 1.801, 5.74], [-2.552, 2.707, 5.737], [-1.273, 5.418, 5.725], [-1.276, 1.803, 5.74], [0.006, 0.001, 7.007], [-2.56, 3.608, 7.001], [-1.285, 4.506, 7.001], [-3.828, 4.516, 7.014], [-0.004, 3.604, 7.013], [-1.282, 0.894, 7.033], [-1.282, 5.412, 8.257], [-2.541, 6.329, 8.277], [1.281, 1.814, 8.302], [-2.558, 2.682, 8.296], [-0.016, 2.69, 8.308], [-1.276, 1.786, 8.308], [0.048, 0.051, 9.538], [-2.588, 3.659, 9.532], [-1.286, 4.479, 9.545], [-3.824, 4.56, 9.562], [-0.016, 3.596, 9.567], [1.269, 4.428, 9.672], [-1.307, 5.763, 10.87], [1.394, 2.641, 11.283], [-1.451, 2.144, 11.375], [-2.604, 4.154, 12.238], [-0.204, 3.898, 12.633], [0.173, 0.842, 12.633], [-1.294, 5.982, 13.372], [1.442, 2.634, 13.949], [-1.464, 2.116, 13.956], [-2.565, 4.184, 14.667], [-0.204, 3.881, 15.285], [0.181, 0.866, 15.283], [-1.287, 5.989, 16.005], [1.485, 2.693, 16.617], [-1.508, 2.057, 16.618], [-2.566, 4.181, 17.276], [-0.21, 3.906, 17.904], [0.188, 0.842, 17.899], [-1.288, 5.99, 18.553], [-1.496, 2.074, 19.217], [1.474, 2.673, 19.215]]}, "structure_relaxed_in_r2scan": {"lattice_angstrom": [[2.555, 3.613, 0.0], [-5.11, 3.613, 0.0], [2.517, -0.268, 34.352]], "species": ["Si", "Si", "Si", "V", "Si", "Si", "V", "V", "Si", "N", "N", "N", "B", "B", "B", "B", "N", "B", "N", "B", "N", "N", "N", "B", "N", "B", "B", "B", "B", "B", "N", "N", "N", "B", "B", "B", "N", "N", "N", "N", "N", "N", "B", "B", "B", "N", "N", "N", "B", "B", "B", "N", "N", "N", "B", "B", "B", "N", "N", "N", "B", "B", "B", "N", "N", "N", "B", "B", "B", "N", "N", "N", "B", "B", "B", "N", "N", "N", "B", "B", "B", "N", "N", "B", "N", "B", "B", "B", "B", "N", "N", "B", "N", "B", "N", "B", "N", "N", "B", "B", "B", "N", "N", "B", "N", "Si", "V", "V", "Si", "Si", "Si", "V", "Si", "Si", "Si", "V", "V", "Si", "Si", "Si", "V", "Si", "Si", "Si", "V", "V"], "cartesian_positions_angstrom": [[0.059, 0.86, -14.275], [0.244, 4.739, -13.751], [-2.684, 4.11, -13.712], [1.36, 2.655, -13.142], [-1.425, 6.025, -12.491], [-0.941, 2.745, -12.426], [-2.585, 4.106, -11.219], [0.101, 4.663, -11.186], [-0.06, 0.374, -11.096], [-2.559, 2.65, -9.638], [-2.576, 6.286, -9.627], [0.019, 2.796, -9.564], [-1.294, 5.444, -9.543], [1.213, 1.886, -9.558], [-1.202, 1.914, -9.526], [-2.554, 3.62, -8.313], [-3.839, 4.506, -8.326], [0.014, 3.651, -8.31], [-1.289, 4.522, -8.299], [2.548, 3.62, -8.296], [-1.253, 0.936, -8.291], [-2.553, 2.719, -7.034], [-2.56, 6.321, -7.028], [-1.277, 5.426, -7.02], [0.011, 2.73, -7.01], [1.27, 1.81, -7.022], [-1.264, 1.827, -7.01], [-2.556, 3.617, -5.748], [-0.003, 0.004, -5.743], [0.006, 3.627, -5.74], [-3.834, 4.519, -5.748], [-1.281, 4.521, -5.745], [-1.271, 0.916, -5.741], [-1.277, 1.815, -4.465], [1.276, 1.815, -4.467], [-1.276, 5.429, -4.468], [-2.556, 6.329, -4.47], [-2.553, 2.719, -4.472], [-0.0, 2.718, -4.469], [-1.278, 4.517, -3.194], [-3.832, 4.517, -3.194], [-1.278, 0.903, -3.194], [-2.555, 3.613, -3.194], [-5.11, 3.613, -3.194], [0.0, 3.613, -3.194], [-2.555, 2.71, -1.916], [-2.555, 6.323, -1.916], [0.0, 2.71, -1.916], [-1.278, 5.42, -1.916], [1.278, 1.807, -1.916], [-1.278, 1.807, -1.916], [-1.278, 4.517, -0.639], [-3.832, 4.517, -0.639], [-1.278, 0.903, -0.639], [-2.555, 3.613, -0.639], [0.0, 0.0, -0.639], [0.0, 3.613, -0.639], [-2.555, 2.71, 0.639], [-2.555, 6.323, 0.639], [0.0, 2.71, 0.639], [-1.278, 5.42, 0.639], [-3.832, 5.42, 0.639], [-1.278, 1.807, 0.639], [-1.278, 4.517, 1.916], [-3.832, 4.517, 1.916], [-1.278, 0.903, 1.916], [-2.555, 3.613, 1.916], [-5.11, 3.613, 1.916], [0.0, 3.613, 1.916], [-2.555, 2.71, 3.194], [-2.555, 6.323, 3.194], [0.0, 2.71, 3.194], [-1.278, 5.42, 3.194], [1.278, 1.807, 3.194], [-1.278, 1.807, 3.194], [-3.834, 4.52, 4.463], [-1.287, 4.52, 4.466], [-1.281, 0.904, 4.468], [-0.002, 0.005, 4.467], [-2.56, 3.613, 4.47], [-0.007, 3.618, 4.47], [-2.562, 6.331, 5.738], [-0.006, 2.705, 5.746], [1.277, 1.804, 5.743], [-2.565, 2.705, 5.746], [-1.29, 5.42, 5.741], [-1.287, 1.804, 5.748], [-0.001, 0.008, 7.018], [-2.56, 3.61, 7.017], [-1.285, 4.511, 7.013], [-3.831, 4.522, 7.017], [-0.019, 3.599, 7.029], [-1.296, 0.894, 7.04], [-1.283, 5.419, 8.27], [-2.543, 6.343, 8.288], [1.277, 1.828, 8.318], [-2.562, 2.699, 8.31], [-0.029, 2.689, 8.316], [-1.294, 1.791, 8.325], [0.061, 0.068, 9.55], [-2.602, 3.664, 9.558], [-1.303, 4.499, 9.564], [-3.822, 4.582, 9.573], [-0.043, 3.59, 9.579], [1.26, 4.406, 9.689], [-1.304, 5.809, 10.881], [1.378, 2.683, 11.285], [-1.475, 2.098, 11.401], [-2.584, 4.161, 12.253], [-0.231, 3.855, 12.676], [0.191, 0.845, 12.663], [-1.27, 5.97, 13.418], [1.456, 2.646, 13.982], [-1.455, 2.096, 13.985], [-2.555, 4.176, 14.698], [-0.2, 3.887, 15.324], [0.207, 0.868, 15.321], [-1.274, 5.99, 16.05], [1.499, 2.701, 16.666], [-1.493, 2.05, 16.662], [-2.546, 4.185, 17.315], [-0.194, 3.902, 17.961], [0.205, 0.851, 17.951], [-1.268, 5.994, 18.591], [-1.494, 2.077, 19.288], [1.499, 2.666, 19.262]]}}], "notes_on_the_results": {"notes": ["the search could add or remove atoms at the chemical potentials given, as if from a reservoir, and the interface energy includes what that gained; had the two crystals been their only source, with pure elements left over, the same cells would give 4.13 J/m², or less if those elements reacted in turn"]}, "run_times": ["structure search with the learned potential PET-MAD (126 atoms): 613 s on 16 vCPUs (AMD EPYC).", "r²SCAN relaxation in our DFT code (126 atoms): 98 s on 16 vCPUs (Intel Xeon).", "r²SCAN single point in our DFT code (126 atoms): 282 s on 16 vCPUs (Intel Xeon)."]}